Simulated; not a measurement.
{"film": "amorphous In₂O₃", "defect": "one added H", "method": "Plane-wave PAW DFT in VASP 6.6.1, with the potentials In_d, Ga_d_GW, Zn, O and H, at 450 eV, in a periodic amorphous cell of about 72 metal atoms, made self-consistent at the one k-point (¼, ¼, ¼). Each run begins with a rough one in PBEsol, which in a charged cell gives a BRMIX warning, as it starts from neutral atoms. Every run is a single point at a structure that r²SCAN relaxed in our DFT code, in a cell that a learned potential had quenched. A defect's structure is a minimum from a search about one site. It needn't be the lowest there, nor its charge the stable one. The cell has one defect for about 100 O, and a uniform background cancels any charge. Its O are matched to the perfect film's by the least movement, which also names any vacant site, and a distance from the defect is from the nearest of that site and its H. r²SCAN and LAK are meta-GGAs, and HSE06 is a screened hybrid. A quadrupole coupling, as NMR sees it, is C_Q = eQV_zz/h, where V_zz is the largest principal value in size of the electric field gradient at the nucleus, with the atoms at rest and no spin. η is that tensor's asymmetry, from 0 to 1, and near 1 the sign of C_Q means little. Q is 2.85783 for ²H, −25.58 for ¹⁷O, 772 for ¹¹⁵In, 107 for ⁷¹Ga and 122 for ⁶⁷Zn, in mb (Pyykkö, Mol. Phys. 116, 1328, 2018), the last good to 8%. The cores are frozen, so their polarisation is left out. The atoms described are any H, any hydroxyl's O, the nearest metal to any H on metal and, where electrons are trapped, the nearby metal or pair of metals whose spheres gain most s electrons in r²SCAN. Beside an H, those must also match the metals that hold the electrons in our DFT code. If that leaves no O or no metal, the most changed one is added, which is that within 4 Å whose 1s level the defect moves most, up or down. In, Ga and Zn count as bonded to O within 2.65, 2.35 and 2.5 Å, and to H within 2.45, 2.2 and 2.25, and H to O within 1.3.", "film's_making": "The film is modelled by 7 cubic, periodic and stoichiometric cells of 180 atoms, with no surface and no hydrogen of their own. A learned potential cooled each from a melt, at 30 K/ps from 1,900 to 700 K, at no pressure. Most compositions were cooled more slowly, but those like this one then tend to crystallise. 5 more of this film's cells were dropped for beginning to crystallise. r²SCAN relaxed the cells to zero pressure, though a cube keeps a shear stress of about 1 GPa, and aged them: it put a vacancy (neutral, and +2) or a proton at each O, or a hydride beside each metal atom, relaxed, undid that and relaxed again, and kept any form that was over 0.04 eV lower with no O–O or metal–metal bond. A wider search can still find lower ones. A sputtered or ALD film isn't made so, and its structure may differ.", "known_errors": "Against PySCF's r²SCAN with all electrons in 11 small molecules, the gradients at In, Ga and Zn were on average 10 to 12% too small with the usual potentials, and 2 to 4% with semicore ones, which free the next s and p shells. With either they were about 4% too small at O, and 3% too large at H. In four cells of amorphous InGaZnO₄, semicore potentials raised In's by 10%, Ga's by 9% and Zn's by 4%. No value here is corrected for that. In five defects' cells with the usual potentials, a cutoff of 600 eV or four k-points moved an element's in r²SCAN by under 1% on average. No larger cell was tried, and no second code has repeated a film.", "lab_check": "Against seven measured couplings of Zn, Ga and O in crystalline oxides and hydroxides, r²SCAN's median miss was 20%, which misses our bar of 15%, LAK's 20% and HSE06's 18%. r²SCAN's were 20 to 26% too small at three Ga, 43% at the one Zn, and up to 17% too large at three O. With semicore potentials, which we tried afterwards, its median miss was 18%. We found none at In or H, or in a film.", "series": "Quadrupole couplings: added H atoms in amorphous In₂O₃", "cell": {"name": "cell 3, site 153", "atoms_with_no_defect": "In72 O108", "side_Å": 13.46, "film's_density_g/cm³": 6.77}, "charge": "+1", "hydrogen_is": "a hydroxyl", "atoms_within_4_Å_of_the_defect_or_described_below,_by_their_numbers_in_this_cell,_xyz_in_Å": "H 180: 0.00 0.00 0.00; O 156: 0.28 -0.18 -0.91; O 153: -1.60 -0.33 1.03; O 157: 0.79 1.97 0.83; O 178: 1.36 -1.33 1.36; In 65: -1.39 1.80 1.07; In 48: 2.26 0.92 -0.64; In 26: -1.83 -1.65 -0.81; In 2: 1.32 -2.29 -0.54; In 35: -0.58 1.25 -2.38; In 52: -0.26 -0.93 2.69; O 90: -2.04 2.15 -1.01; O 113: -0.56 -3.15 -0.13; O 172: -2.21 -0.23 -2.38; O 74: 1.18 2.49 -1.82; O 122: 2.83 -1.02 -1.55; O 105: 0.64 -2.43 -2.54; O 155: -0.81 0.94 3.42; O 121: 3.40 0.84 1.14; O 171: 0.53 0.27 -3.87; In 22: 0.66 3.87 -0.20", "nuclei": [{"nucleus": "²H of atom 180", "is": "a hydroxyl's H", "neighbours_(and_how_many_O_each_metal_has)": "nearest O at 0.970 and 1.93 Å; its O has In at 2.23 Å (6 O), In at 2.28 Å (6 O), In at 2.38 Å (6 O), In at 2.58 Å (6 O)", "C_Q_MHz": {"r²SCAN": 0.275, "LAK": 0.274, "HSE06": 0.277}, "η": {"r²SCAN": 0.02, "LAK": 0.02, "HSE06": 0.02}}, {"nucleus": "¹⁷O of atom 156", "is": "a hydroxyl's O", "neighbours_(and_how_many_O_each_metal_has)": "In at 2.23 Å (6 O), In at 2.28 Å (6 O), In at 2.38 Å (6 O), In at 2.58 Å (6 O); H at 0.970 Å", "from_the_defect_Å": 0.97, "in_the_perfect_film": "In at 2.14 Å (6 O), In at 2.21 Å (6 O), In at 2.31 Å (6 O), In at 2.31 Å (6 O)", "moved_from_there_Å": 0.09, "in_the_perfect_film_in_r²SCAN": {"C_Q_MHz": 5.52, "η": 0.29}, "C_Q_MHz": {"r²SCAN": -4.82, "LAK": -5.23, "HSE06": -4.75}, "η": {"r²SCAN": 0.09, "LAK": 0.09, "HSE06": 0.09}}, {"nucleus": "¹¹⁵In of atom 35", "is": "the most changed metal within 4 Å", "neighbours": "O at 2.10, 2.15, 2.20, 2.21, 2.22 and 2.23 Å; nearest metal In at 3.20 Å", "from_the_defect_Å": 2.76, "in_the_perfect_film": "O at 2.11, 2.14, 2.17, 2.19, 2.22 and 2.24 Å; nearest metal In at 3.21 Å", "moved_from_there_Å": 0.06, "in_the_perfect_film_in_r²SCAN": {"C_Q_MHz": 104, "η": 0.27}, "C_Q_MHz": {"r²SCAN": -123, "LAK": -122, "HSE06": -131}, "η": {"r²SCAN": 0.45, "LAK": 0.44, "HSE06": 0.44}}], "other_atoms_within_4_Å": {"columns": "the atom (and its neighbours), its distance from the defect in Å, C_Q in MHz in the perfect film in r²SCAN, the same here in r²SCAN, LAK and HSE06, and η here in r²SCAN", "rows": ["O 153 (In4) 1.93 1.93 1.65 1.57 1.70 0.44", "O 157 (In4) 2.28 -2.54 -2.70 -2.56 -2.85 0.72", "O 178 (In3) 2.34 4.87 4.85 4.49 5.10 0.54", "In 65 (6 O) 2.51 -259 -230 -228 -243 0.72", "In 48 (6 O) 2.52 118 124 124 129 0.65", "In 26 (6 O) 2.60 -130 -178 -177 -189 0.55", "In 2 (6 O) 2.70 203 211 210 221 0.08", "In 52 (5 O) 2.86 -228 -241 -239 -253 0.16", "O 90 (In4) 3.14 -1.86 1.85 1.77 1.93 0.64", "O 113 (In3) 3.20 4.08 4.35 4.07 4.61 0.40", "O 172 (In4) 3.26 1.62 2.04 1.89 2.14 0.37", "O 74 (In4) 3.31 1.89 -1.69 -1.59 -1.77 0.55", "O 122 (In4) 3.39 2.27 -2.05 -1.97 -2.15 0.72", "O 105 (In3) 3.57 5.04 4.75 4.35 5.03 0.49", "O 155 (In4) 3.64 -3.22 -3.15 -2.91 -3.37 0.59", "O 121 (In4) 3.68 -1.99 -2.23 -2.06 -2.39 0.73", "O 171 (In3) 3.91 5.04 5.37 4.88 5.72 0.46", "In 22 (6 O) 3.93 -210 -215 -213 -227 0.78"]}, "run_times": ["r²SCAN ground state, with core levels and field gradients, in VASP, 2 runs (180 to 181 atoms): 461 to 858 s each on 16 vCPUs (AMD EPYC, Intel Xeon).", "LAK ground state, with core levels and field gradients, in VASP (181 atoms): 1,221 s on 16 vCPUs (AMD EPYC).", "HSE06 ground state, with core levels and field gradients, in VASP (181 atoms): 2,496 s on 16 vCPUs (AMD EPYC)."]}